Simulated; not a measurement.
{"formula": "CsEuAg2Te4", "space_group": "P4mm", "property": "Mössbauer parameters", "of": {"nucleus": "151Eu"}, "method": {"name": "r²SCAN+rVV10", "program": "dft", "known_error": "In our tests its isomer shifts missed 26 measured ones by 1.3 mm/s on average, of a range of 14."}, "notes": ["The parameters are for atoms at rest. Velocities are for the γ ray of 21.54 keV. The coupling is eQVzz, for the ground level's tabulated quadrupole moment Q of +903 mb (Stone, IAEA, INDC(NDS)-0833, 2021).", "The isomer shift is against EuF₃, from the density at the nucleus by a straight line that is fitted to the measured shifts of 26 sites. It spreads the shifts of Eu(II) about half as widely again as they are measured. For Eu(III) it has held only in oxides and a fluoride. Beside Cl and Br, r²SCAN left that ion partly divalent, and its shift 4 mm/s too low. We haven't compared this nucleus's calculated couplings with measured ones.", "Spin–orbit coupling is left out, which can move the gradients at and beside Eu and Te. In our tests it moved some heavy elements' by next to nothing, and Bi's in Bi₂Se₃ by over half.", "The gradients are those of the magnetic state, whose order, uneven filling of the orbitals or slight distortion can give a site a gradient or an asymmetry that the structure's symmetry forbids.", "In a metal, Eu that is really trivalent or of intermediate valence can come out too nearly divalent, with a shift that is several mm/s too low.", "The remaining notes are on the crystal's structure and ground state.", "r²SCAN puts Eu's filled 4f levels too high, which narrows the gap of a compound of divalent Eu or closes it, and its volume can be 5% too small."], "caution": "The crystal's structure or ground state is in some doubt; see the notes after the results.", "values": {"sites": {"Eu": {"isomer_shift_mm_per_s": -11.2, "quadrupole_coupling_mm_per_s": 2.86, "Vzz_1e21_V_per_m2": 2.28, "asymmetry": 0, "Vzz_axis": "along c"}}}, "structure": {"cell": {"a": 4.483, "c": 12.364}, "sites": [["Cs", "1a", 0, 0, 0], ["Ag", "2c", 0.5, 0, 0.2954], ["Eu", "1b", 0.5, 0.5, 0.5325], ["Te", "1a", 0, 0, 0.4518], ["Te", "1b", 0.5, 0.5, 0.159], ["Te", "2c", 0.5, 0, 0.7368]], "relaxed_in": "r²SCAN+rVV10", "starting_structure": "a calculated one, made by putting other elements into a structure from the Materials Project or the Crystallography Open Database and relaxing it with the learned potential PET-OMat"}, "ground_state": {"method": "r²SCAN+rVV10", "program": "dft", "energy_above_hull_meV_per_atom": 0, "magnetic_order": "ferromagnetic", "kind_of_order_is_decided_in_this_method": false}, "notes_on_the_results": {"notes": ["No hyperfine field is given, since in our tests at Eu and Gd its contact part was 3 to 8 times the whole measured field.", "The remaining notes are on the crystal's structure and ground state.", "The magnetic order is undecided, since the lowest states are too close to rank with confidence.", "r²SCAN+rVV10 can choose the wrong magnetic order in a metal."]}, "run_times": {"this_property": ["r²SCAN+rVV10 single point with electric field gradients, 2 runs (8 atoms, spin-polarised): 2.3 min (768 k-points) and 3.1 min (1,620 k-points) on 16 vCPUs (Intel Xeon)."]}}